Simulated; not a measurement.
{"formula": "Tl3Cr2HfS6", "space_group": "C2/m", "property": "magnetic ground state among collinear orders", "method": {"name": "r²SCAN", "program": "dft", "known_error": "On metals of V to Ni other than oxides and halides in our tests, it told rightly whether a magnet has a net moment or is an antiferromagnet in 82 of 96, made strong magnets' net moments 14% too large on average, and gave moments to 13 of 22 that have no magnetic order. Its competing phases and elements may have used any of our builds. Put on one zero, their energies agreed within 0.13 meV per atom in nine of ten, but about one magnetic run in fifty ended in another state."}, "notes": ["The moments are spins alone, and a site's is that within a sphere whose radius is about 0.4 of its atom's shortest bond.", "A label such as Tl1 counts that element's sites, in the structure's order.", "The values with spin–orbit coupling rest on a further run, with no atom moved and the spins started along c. All the others leave it out.", "The polarisation is averaged over about 0.1 eV.", "Moments that are too large can reverse the polarisation's sign, as they do in iron.", "In our tests r²SCAN made most magnetic metals' net moments too large, a few by over half. A weak moment can be several times too large, and even a large one may not be real.", "Without a U, r²SCAN can turn an insulating sulfide or selenide with moments into a metal, as r²SCAN did GaV₄S₈ in our tests, though most such metals had no gap in HSE06 either."], "caution": "Some of these results are doubtful; see the notes after them.", "structure": {"cell": {"a": 6.157, "b": 10.679, "c": 8.324, "beta": 105.32}, "sites": [["Tl", "2a", 0, 0, 0], ["Tl", "4g", 0, 0.3329, 0], ["Cr", "4h", 0, 0.1665, 0.5], ["Hf", "2d", 0, 0.5, 0.5], ["S", "4i", 0.2142, 0, 0.6707], ["S", "8j", 0.2342, 0.3267, 0.6708]], "relaxed_in": "r²SCAN", "starting_structure": "a calculated one from the Alexandria database"}, "values": {"magnetic_order": "ferromagnetic", "kind_of_order_is_decided_in_this_method": false, "net_moment_μB_per_formula_unit": 6.31, "magnetisation_T": 0.28, "site_moments_μB": {"Tl1": 0.04, "Tl2": 0.03, "Cr": 2.8, "S1": -0.03, "S2": -0.03}, "spin_polarisation_at_fermi_level_percent": 11, "with_spin_orbit": {"sizes_of_spin_moments_μB": {"Cr": 2.79}, "net_spin_moment_μB_per_formula_unit": 6.11}, "without_it_on_the_same_k_points": {"sizes_of_spin_moments_μB": {"Cr": 2.79}, "net_spin_moment_μB_per_formula_unit": 6.11}, "list_of_orders": [{"order": "parallel spins", "energy_meV_per_magnetic_atom": 0}, {"order": "spins opposed in 1/3 of the Cr–Cr pairs at 3.56 Å and none at 8.25 Å", "energy_meV_per_magnetic_atom": 2.9}, {"order": "spins opposed in 1/3 of the Cr–Cr pairs at 3.56 Å and 3/4 at 8.25 Å", "energy_meV_per_magnetic_atom": 6.0}, {"order": "spins opposed in 1/3 of the Cr–Cr pairs at 3.56 Å and all at 8.25 Å", "energy_meV_per_magnetic_atom": 8.7}, {"order": "spins opposed in all of the Cr–Cr pairs at 3.56 Å and all at 8.25 Å", "energy_meV_per_magnetic_atom": 19.6}]}, "ground_state": {"method": "r²SCAN", "program": "dft", "energy_above_hull_meV_per_atom": 12}, "notes_on_the_results": {"notes": ["By their coarse meshes of k-points, the list's energies can be several meV off.", "The magnetic order is undecided, since the lowest states are too close to rank with confidence. The values are for one of them.", "This is the lowest state found from 12 collinear starts. The list's distances and energies, per Cr, are from rougher runs with fewer k-points, on the structure relaxed from parallel spins. The list leaves out further states, from +10.7 up.", "By our own fit to the orders' energies, the couplings compete. So a non-collinear order, which this search leaves out, may be lower."]}}